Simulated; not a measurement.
{"formula": "LiBH4", "space_group": "P6_3mc", "property": "spin–orbit splittings at the band edges", "method": {"name": "r²SCAN with spin–orbit coupling", "program": "dft", "known_error": "In our tests on 11 semiconductors with no atom heavier than tellurium, r²SCAN's split-off energies were typically 5% under the measured ones (in Carrier and Wei, arXiv:cond-mat/0403409), while its gaps are usually too narrow, and its spin splittings have had only one test against measurement (Sakano et al., arXiv:1205.3005)."}, "notes": ["The bands, and so the gap, were made self-consistent with spin–orbit coupling, with no atom moved.", "Coordinates of k are in the reciprocal axes of the conventional cell.", "The remaining notes are on the crystal's structure and ground state.", "A real form can lie above another if it is made at high pressure or temperature. DFT can also misrank two forms, as r²SCAN puts rutile above anatase, and hcp Co above bcc.", "The gap in r²SCAN is typically 20 to 30% too narrow, by our tests."], "caution": "The crystal's structure or ground state is in some doubt; see the notes after the results.", "structure": {"cell": {"a": 4.186, "c": 7.231}, "sites": [["Li", "2b", "1/3", "2/3", 0], ["B", "2b", "1/3", "2/3", 0.4281], ["H", "2b", "1/3", "2/3", 0.2606], ["H", "6c", 0.1757, 0.8243, 0.4852]], "relaxed_in": "r²SCAN", "starting_structure": "a calculated one from the Materials Project"}, "values": {"r²SCAN_gap_without_the_coupling_eV": 7.31, "r²SCAN_gap_with_the_coupling_eV": 7.31, "valence_top_at": "near k = (0.04, 0, 0)", "conduction_bottom_at": "near k = (0.5, 0, 0.21)", "valence_spin_splitting_meV": 0, "conduction_spin_splitting_meV": 0}, "ground_state": {"method": "r²SCAN", "program": "dft", "energy_above_hull_meV_per_atom": 35, "magnetic_order": "none"}, "notes_on_the_results": {"notes": ["Without the coupling, neither edge is a threefold level that lies clear of the other bands, so no split-off energy is given.", "Spins at the valence edge: the band's two branches lie within 1 meV of each other. The edge lies 0.072 Å⁻¹ from Γ, where time reversal makes them meet, and 1.6 meV higher than the band there. That is more than the splitting, so the edge has been moved by something else, and no linear coefficient describes it.", "Spins at the conduction edge: the band's two branches lie within 1 meV of each other. The edge lies 0.181 Å⁻¹ from M, where time reversal makes them meet, and 29 meV lower than the band there. That is more than the splitting, so the edge has been moved by something else, and no linear coefficient describes it.", "The remaining notes are on the crystal's structure and ground state.", "The crystal lies 35 meV per atom above another structure of this formula, one from the Materials Project in space group Pnma."]}, "run_times": {"this_property": ["r²SCAN+SOC single point with band energies (12 atoms, 144 k-points, with a search for the band edges over many further k-points): 6 s on 16 vCPUs (AMD EPYC)."]}}